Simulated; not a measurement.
{"formula": "Ag2SnSe3", "space_group": "Imm2", "property": "point defect", "of": {"defect": "F on Se's site", "site": ["Se", "4d", 0, 0.1679, 0.2512]}, "method": {"name": "r²SCAN+rVV10 supercell at one k-point, searched from several starting structures in PBEsol, corrected for its size, and set against HSE06's band edges", "program": "VASP 6.6.1, with our DFT code for the band edges and the permittivity, and pydefect 0.10.1 for the correction", "known_error": "Twenty donors' levels were 0.15 eV from measured ones on average, but the seven deeper than 0.1 eV were 0.4 off and the worst 1.4; formation energies were 0.5 eV off for Schottky and Frenkel pairs, nearly all in halides, and a like calculation of neutral oxygen vacancies was 0.8 eV off; those tests had no host whose gap r²SCAN closes."}, "notes": ["F₂ is taken as no richer than at 1000 K and 1 bar, and all else is at 0 K.", "The values leave out spin–orbit coupling.", "The remaining notes are on the crystal's structure and ground state.", "r²SCAN+rVV10 puts Cu's and Ag's filled d levels too high, so such a compound's gap is typically 0.6 to 1.1 eV too narrow, and can close."], "caution": "Some of these results are doubtful; see the notes after them.", "structure": {"cell": {"a": 4.216, "b": 12.638, "c": 6.156}, "sites": [["Ag", "4d", 0, 0.3357, 0], ["Sn", "2a", 0, 0, 0.0338], ["Se", "2b", 0, 0.5, 0.2707], ["Se", "4d", 0, 0.1679, 0.2512]], "relaxed_in": "r²SCAN+rVV10", "starting_structure": "a calculated one from the Open Quantum Materials Database"}, "values": {"host_band_gap_eV": 0.11, "stable_charges": [1, 0], "transition_levels": [{"charges": "+1/0", "above_valence_band_eV": 0.05, "below_conduction_band_eV": 0.06, "kind": "shallow donor"}], "formation_energy_with_fermi_level_at_valence_band_top_eV": {"+1": 1.08, "0": 1.13, "-1": 1.78}, "formation_energy_with_fermi_level_in_mid_gap_eV": 1.13, "growth_for_these_energies": {"favours_the_defect": "most", "chemical_potentials_from_elements_at_0_K_eV": {"F": -3.24, "Se": -0.19}, "in_equilibrium_with": ["the phases into which the crystal would decompose, in its place", "solid Ag₈SnSe₆ from the Materials Project", "solid Sn₃F₈ from the Materials Project", "solid AgSnSe₂ from the Materials Project"]}}, "ground_state": {"method": "r²SCAN+rVV10", "program": "our DFT code", "energy_above_hull_meV_per_atom": 34, "magnetic_order": "none"}, "notes_on_the_results": {"notes": ["Charges from +1 to −1 were calculated, in a supercell of 48 atoms whose images lie 10.4 Å apart. There, at one mean-value k-point, away from Γ, VASP relaxed ten defect structures with PBEsol, and then, with r²SCAN+rVV10, the best at each charge that the defect held. A relaxation stops, often at its first step in the second functional, once it is predicted to gain under 4 meV more in the first or 8 meV in the second, and that gain is counted. One that runs out of steps may have up to 50 meV left. The size correction (after Kumagai and Oba) uses a static permittivity of 10.0 to 13.0 by axis, from our DFT code's perturbation theory with r²SCAN. That functional gives this crystal next to no gap, so the permittivity is a rough one, from a coarse k-mesh that avoids the points of high symmetry, and with the response to a field in HSE06. Of two sites it is on the one that is lowest at a charge of +1, by 0.29 eV in PBEsol. Its other charges were started only there, and on another site its levels may differ.", "Aligned by the mean electrostatic potential, HSE06's valence-band top lies 0.35 eV below r²SCAN+rVV10's, and its conduction-band bottom 0.19 eV below r²SCAN+rVV10's, whose bands overlap by 0.05 eV with the supercell's settings. Since its bands meet or nearly do, r²SCAN+rVV10's edges needn't be the same states as HSE06's, so whatever rests on them is rough. Unless it is said below, a deep level stays put while those edges move, so its depth changes by that edge's shift.", "The level (+1/0) is shallow: no deeper state of its electron was found by a search that began in PBEsol, and a hydrogen-like model with a calculated band mass of 0.54 free-electron masses binds it by roughly 0.059 eV. No negative state was found to be stable in the gap (though the crossing (+1/−1) lies only 0.24 eV inside the conduction band).", "At a charge of +1, it has 1 Sn at 1.97 Å, where Se had 1 Sn at 2.51 Å and 3 Ag at 2.61 Å (of which 3 Ag are now 3.33 to 3.44 Å away), and lies 0.7 Å off the site.", "At a charge of −1 it or the atoms near it can rearrange, but the best such structure that was found misses being stable by 0.54 eV where it comes nearest: it has 1 Sn at 2.18 Å and 2 Ag at 2.41 Å, where Se had 1 Sn at 2.51 Å and 3 Ag at 2.61 Å (of which 1 Ag is now 4.13 Å away), and lies 1.2 Å off the site, and one Sn atom has moved 1.0 Å towards the defect's site.", "These energies put the crystal 34 meV per atom above its competing phases of other formulas, so it is taken as level with them, which narrows the chemical potentials' range or fixes them.", "The level (+1/0) lies so near the valence-band top that the charge +1 may not be stable. With so narrow a gap in r²SCAN the bands are far from parabolic, so the band mass is rough, and so is a shallow level's depth. Only the nearest neighbours are listed, so longer bonds may be left out.", "The remaining notes are on the crystal's structure and ground state.", "Another structure of this formula, one built by analogy in space group Cc, lies 16 meV per atom below the crystal."]}, "run_times": {"this_property": ["Our DFT code, r²SCAN single point, 2 runs (6 atoms): 8 s (72 k-points) and 24 s (540 k-points) on 4 vCPUs (AMD EPYC).", "Our DFT code, r²SCAN single point with band energies, 2 runs (6 atoms, 320 k-points): 13 s (bands at 210 k-points) and 27 s (bands at 711 k-points) on 16 vCPUs (AMD EPYC).", "Our DFT code, r²SCAN single point with band energies, 3 runs (6 atoms): from 12 s (135 k-points, bands at 4 k-points) to 23 s (320 k-points, bands at 36 k-points) on 4 vCPUs (AMD EPYC), summing to 56 s.", "Our DFT code, HSE06 single point with band energies, 3 runs (6 atoms, 135 k-points): from 2.1 min (bands at 5 k-points) to 2.4 min (bands at 7 k-points) on 16 vCPUs (AMD EPYC), summing to 6.8 min.", "Our DFT code, HSE06 single point (6 atoms, 135 k-points): 65 s on 16 vCPUs (AMD EPYC).", "Our DFT code, r²SCAN DFPT permittivity and Born charges with their ground state, stopped by an error (6 atoms, 48 k-points): 80 s on 16 vCPUs (AMD EPYC).", "Our DFT code, HSE06 DFPT permittivity and Born charges with their ground state (6 atoms, 48 k-points): 24 min on 16 vCPUs (AMD EPYC).", "Our DFT code, r²SCAN DFPT Γ-point phonons with their ground state (6 atoms, 48 k-points): 8.5 min on 4 vCPUs (AMD EPYC).", "pydefect, finite-size charge corrections, 15 runs: 2 to 3 s each on 4 vCPUs, summing to 35 s.", "Its runs, timed or not, include those on the perfect crystal, and any on an element, but not those behind its hull of competing phases."]}}